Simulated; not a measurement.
{"formula": "LiCrW2O8", "space_group": "C2/c", "property": "magnetocrystalline anisotropy and orbital moments", "method": {"name": "r²SCAN with spin–orbit coupling, in the projected form, by second variation", "program": "dft", "known_error": "On insulators with first-row d³ or high-spin d⁵ ions in our tests, it missed the measured anisotropy by up to 0.35 meV per magnetic atom. On eight of those in the DFT code, second variation missed by up to 0.13 meV, which was half of that crystal's measured value, and gave the wrong sign for one with a tiny anisotropy. r²SCAN has no unique form for spins that can tilt. On 60 random magnets with small cells, in the DFT code but with older PAW data and coarser k-meshes, the spin–orbit part in its multicollinear form, which we trust less, differed from the projected form's by a median of 21%, and had the other sign for 6. In the projected form, second variation came within 10% of self-consistent runs for 56 of the 58 of those that had both."}, "notes": ["These values belong to the calculated collinear order, which may well not be the real one, and another order would have others.", "In the calculated order, spins are opposed in all of the Cr–Cr pairs at 4.67 Å and in none at 4.89 Å. The real crystal's pattern can be another.", "Spin–orbit coupling is added to the collinear state by second variation. In r²SCAN the spin moments within atomic spheres are Cr ±2.37 μB. This calculation leaves out the U, so its moments and gap differ from the ground state's. Without spin–orbit coupling, and on a rough k-mesh, the gap is about 2.3 eV.", "With so heavy an element, second variation can be a third off a self-consistent result.", "The anisotropy is for 0 K, and includes the dipolar energy. We haven't tested the orbital moments against measurements.", "The remaining notes are on the crystal's structure and ground state.", "In our tests on oxides, the gap in r²SCAN with a U missed measured ones by 0.5 eV on average, and was about as often too wide as too narrow.", "r²SCAN+U can choose the wrong magnetic order, or give one to a crystal that really has none."], "caution": "Some of these results are doubtful; see the notes after them.", "values": {"anisotropy_constant_MJ_per_m3": 0.051, "anisotropy_energy_meV_per_magnetic_atom": 0.041, "easy_axis": "[−0.19 0 1]", "hard_axis": "[1 0 0.70]", "direction_is_clear_of_the_known_error": false, "orbital_moments_μB": {"spins along [−0.19 0 1]": {"Cr": -0.039}, "spins along b": {"Cr": -0.036}}}, "structure": {"cell": {"a": 9.236, "b": 11.37, "c": 4.888, "beta": 90.41}, "sites": [["Li", "4e", 0, 0.1541, 0.25], ["Cr", "4e", 0, 0.6749, 0.25], ["W", "8f", 0.2494, 0.4086, 0.2597], ["O", "8f", 0.1183, 0.3187, 0.085], ["O", "8f", 0.1228, 0.1955, 0.6048], ["O", "8f", 0.135, 0.4399, 0.5815], ["O", "8f", 0.1465, 0.0476, 0.051]], "relaxed_in": "r²SCAN+U (U = 1 eV on Cr and 3 eV on W)", "starting_structure": "a calculated one from the Materials Project"}, "ground_state": {"method": "r²SCAN+U", "program": "dft", "energy_above_hull_meV_per_atom": 0, "magnetic_order": "antiferromagnetic"}, "notes_on_the_results": {"notes": ["The easiest direction comes out as [−0.19 0 1]. Spins along b cost 0.041 meV per magnetic atom more, and along [1 0 0.70], the hardest, 0.181. The barrier between the first two is K = 0.051 MJ/m³, to within about 0.008 from the k-points and their smearing. K is less than semilocal functionals usually miss by in an insulator, so which direction is easier isn't settled.", "In meV per magnetic atom, the energy along b less that along [−0.19 0 1] is made of +0.0296 from spin–orbit coupling in second variation and +0.0110 from the dipolar fields between the atoms (without a sample's shape). Half the change in each element's spin–orbit energy is Li +0.0000, Cr +0.0063, W +0.0241, O −0.0018. That splits what two elements cause together equally between them, and would add up to the first part if second order were exact.", "Orbital moments are means over a site's atoms, projected on orthogonalised (Löwdin) atomic orbitals, in second variation, and positive where parallel to the atom's spin.", "The dipolar part is summed over the spin density of the run without spin–orbit coupling. It leaves out each atom's field on itself, taking an atom to be all the points that lie nearest to it. With touching spheres as the atoms, it would be +0.0098 meV per magnetic atom, in place of +0.0110.", "In its projected form, r²SCAN sees the spin density only along the direction that is being tested, so a tilt of the spins away from that direction has no exchange field.", "The finest k-mesh has 360 points, with a smearing of 0.05 eV. The directions are compared by their free energies at that smearing. The PAW data and the cutoff, of 594 eV, are the defaults of the DFT code."]}, "run_times": {"this_property": ["r²SCAN single point (24 atoms, 45 k-points, spin-polarised): 47 s on 4 vCPUs (Intel Xeon).", "NumPy and SciPy, dipolar sum over the spin density: 20 s on 4 vCPUs (Intel Xeon).", "r²SCAN single point with force-theorem magnetic anisotropy, continued from the converged state (24 atoms, 45 k-points, 360-point k-mesh for the non-self-consistent bands, spin-polarised): 7.3 min on 4 vCPUs (Intel Xeon).", "Together these used 34 vCPU-minutes."]}}